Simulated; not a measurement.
{"formula": "K3LiRhO4", "space_group": "C2/c", "property": "effective masses", "method": {"name": "r²SCAN without spin–orbit coupling or phonons, as the bare bands' conductivity masses, averaged over each edge's carriers at 300 K", "program": "The DFT code and BoltzTraP2 26.3.1"}, "notes": ["A carrier's mass is the harmonic mean over directions.", "The distance to the next band is the least at one k-point, among the states within 0.1 eV of the edge.", "The moments are held in their order, which a real crystal may have lost at 300 K. Another order, even of nearly the same energy, can halve or double a heavy mass.", "Values are capped at 50 mₑ. A heavier mass is only rough, and the interpolation's noise can make it far too light.", "The remaining notes are on the crystal's structure and ground state.", "r²SCAN can choose the wrong magnetic order, or give one to a crystal that really has none."], "caution": "Some of these results are doubtful; see the notes after them.", "values": {"electron_mass_mₑ": 48, "electron_masses_by_direction_mₑ": {"along b": 23, "at 2° from c": "over 50", "at 2° from the normal to the bc plane": "over 50"}, "electron_density_of_states_mass_mₑ": 23, "effective_density_of_conduction_states_at_300_K_per_cm3": 2.7e+21, "distance_to_the_next_conduction_band_of_its_spin_eV": 0.0, "hole_mass_mₑ": 17, "hole_masses_by_direction_mₑ": {"at 19° from the normal to the bc plane": 7.8, "along b": 25, "at 19° from c": "over 50"}, "hole_density_of_states_mass_mₑ": 13, "effective_density_of_valence_states_at_300_K_per_cm3": 1.1e+21, "distance_to_the_next_valence_band_of_its_spin_eV": 0.0}, "structure": {"cell": {"a": 10.67, "b": 9.595, "c": 5.847, "beta": 104.56}, "sites": [["K", "4e", 0, 0.0955, 0.25], ["K", "8f", 0.1551, 0.4106, 0.4771], ["Li", "4e", 0, 0.7696, 0.25], ["Rh", "4c", 0.25, 0.25, 0], ["O", "8f", 0.0892, 0.3234, 0.0304], ["O", "8f", 0.1573, 0.1381, 0.741]], "relaxed_in": "r²SCAN", "starting_structure": "a calculated one from the Open Quantum Materials Database"}, "ground_state": {"method": "r²SCAN", "program": "dft", "energy_above_hull_meV_per_atom": 0, "magnetic_order": "antiferromagnetic"}, "notes_on_the_results": {"notes": ["Electrons: 23.4 mₑ along b, 59 at 2° from c and 360 at 2° from the normal to the bc plane, with a harmonic mean of 48.0. Their density-of-states mass, with all bands and valleys, is 22.7 mₑ. At the edge's own wavevector, the next band of its spin lies 0.03 eV higher. Among the states within 0.1 eV of the edge, that vertical distance falls to zero.", "Holes: 7.82 mₑ at 19° from the normal to the bc plane, 25.4 along b and 74 at 19° from c, with a harmonic mean of 16.6. Their density-of-states mass, with all bands and valleys, is 12.7 mₑ. At the edge's own wavevector, the next band of its spin lies 0.07 eV lower. Among the states within 0.1 eV of the edge, that vertical distance falls to zero.", "The gap of these bands, 1.37 eV, is well under HSE06's, 2.78, so their edges may be other states than the real ones, or have other shapes.", "The magnetic cell is twice as large as the crystal's primitive cell. That folds the bands, so the next band can be the same one, brought from another wavevector.", "A check of the slopes at some points suggests that the interpolation makes the electrons about 8% too heavy.", "The remaining notes are on the crystal's structure and ground state.", "Without a U, the gap in r²SCAN of a compound with moments on an open d shell can be several times too narrow.", "The ground state leaves out spin–orbit coupling, which is strong on Rh, and can change or remove the moments, and with them the order and any gap."], "on_the_method": {"known_error": "We have no test on magnets or on bands as narrow as its electrons' and holes', whose masses depend strongly on the functional, and whose real carriers often hop as small polarons."}}, "run_times": {"this_property": ["r²SCAN single point with band energies, 5 runs (36 atoms, 72 k-points, spin-polarised): from 39 s (bands at 1 k-point) to 6.1 min (bands at 320 k-points) on 16 vCPUs, summing to 17 min.", "BoltzTraP2, band interpolation and Boltzmann transport (36 atoms, 28 bands, 166 irreducible k-points): 7 s on 4 vCPUs (AMD EPYC).", "Together these used 4.5 vCPU-hours."]}}